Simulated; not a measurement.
{"formula": "TaO(AsO4)", "space_group": "P4/n", "property": "band gap", "method": {"name": "HSE06, without phonons or spin–orbit coupling, but for the values that name the coupling", "program": "dft"}, "notes": ["HSE06's band edges were sought on its k-mesh, at points where the ground state's bands lie at or near their edges, and where its own levels pointed to a narrower gap. So a place that symmetry doesn't fix is usually taken from those bands, and is only rough.", "The change that spin–orbit coupling makes to the gap is from HSE06 made self-consistent with it.", "Coordinates of k are in the reciprocal axes of the conventional cell."], "caution": "The crystal's structure or ground state is in some doubt; see the notes after the results.", "values": {"band_gap_eV": 5.38, "gap_type": "indirect", "valence_top_at": "near k = (0.44, 0.07, 0.5)", "conduction_bottom_at": "Γ", "least_direct_gap_eV": 5.65, "least_direct_gap_at": "near k = (0, 0, 0.44)", "band_gap_with_spin_orbit_eV": 5.35, "least_direct_gap_with_spin_orbit_eV": 5.62}, "structure": {"origin_choice": 2, "cell": {"a": 6.61, "c": 3.969}, "sites": [["Ta", "2c", 0.25, 0.25, 0.2747], ["As", "2a", 0.25, 0.75, 0], ["O", "2c", 0.25, 0.25, 0.7348], ["O", "8g", 0.0458, 0.7004, 0.7638]], "relaxed_in": "r²SCAN", "starting_structure": "a calculated one from the Open Quantum Materials Database"}, "ground_state": {"method": "r²SCAN", "program": "dft", "energy_above_hull_meV_per_atom": 15, "band_gap_eV": 4.16, "band_gap_with_spin_orbit_eV": 4.13, "magnetic_order": "none"}, "notes_on_the_results": {"notes": ["The remaining notes are on the crystal's structure and ground state.", "The crystal lies 15 meV per atom above another structure of this formula, one from our own calculations in space group Cmc2_1."], "on_the_method": {"known_error": "In our tests on 35 oxides of early transition metals to which it gave over 4 eV, HSE06's gap was always wider than the measured one, mostly an edge of absorption, by 1.0 eV on average."}}, "run_times": {"this_property": ["HSE06 single point with band energies, 2 runs (14 atoms, 45 k-points): 12 s (bands at 8 k-points) and 15 s (bands at 2 k-points) on 16 vCPUs (AMD EPYC).", "HSE06+SOC single point with band energies (14 atoms, 45 k-points, bands at 2 k-points): 1.9 min on 16 vCPUs (AMD EPYC).", "Together these used 38 vCPU-minutes."]}}